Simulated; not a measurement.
{"material": "amorphous SiO₂/largely crystalline HfO₂ with an oxide layer of 75% Mo and 25% Ge", "family": "dipole layers between amorphous silica and largely crystalline hafnia", "design": {"dopant": "Ge", "codopant": "Mo", "share": 75}, "added_cations_1e14_per_cm2": {"Ge": 1.81, "Mo": 5.44}, "method": "Learned potentials made this structure. NEP89 quenched the two films, and PET-MAD relaxed them, and then, with every mass set to 25 u, melted the middle of the stack at 5000 K, held it at 3200 K for 4.5 ps, cooled it to 1400 K in 9 ps and then to 100 K, and relaxed it. r²SCAN at 500 eV (PAW, Γ point, dipole correction) then relaxed it for up to 12 steps, towards 0.12 eV/Å. Atoms tagged 0 stayed where the potentials put them, and those tagged 2 moved as one body. The undoped stacks' and crystalline oxides' values were calculated beforehand in the DFT code, with the same PAW files. A threshold shift is the vacuum step of a blank, which is the same stack with a layer of HfO₂, less this stack's.", "check_against_measurements": "This method missed its check: for six elements, differences between mean shifts were 0.32 V off, where 0.25 was allowed and predicting no change gives 0.44. That supports a large change's direction, and not its size. The other quantities are unchecked. No measured shift was compared for Ge. No measured shift was compared for Mo.", "limits": "There is no silicon channel, gate metal or fixed charge, and the layer was put at the interface by hand. The potentials have no explicit long-range electrostatics. PET-MAD's energies favour large dipoles more than r²SCAN's do, so it probably exaggerates differences between layers. The slab's free faces can set its gap. The melt's height is fixed by an assumed volume for each oxide, which the added thickness mostly repeats.", "note": "This is one small glass. Its step scatters from glass to glass by 0.6 to 1.2 V, depending on the layer, so only the mean of many is a prediction. A state's shares are as the DFT code divides it among the atoms, and another division would give other shares.", "zero_of_the_shifts": "The blank only adds HfO₂ to HfO₂, which should shift nothing, yet its vacuum step lies 0.26 ± 0.05 V from that of the stack with no layer, for an unknown cause. So the zero of these shifts is unsure by about that much, and those from the blank were mostly more negative than the measured ones. This layer's mean shift is negative from the blank and positive from the stack with no layer, so the calculation doesn't show which way it moves a threshold.", "threshold_shift_of_all_cells_V": {"mean": -0.179, "standard_error": 0.084, "cells": 123, "mean_from_the_stack_with_no_layer": 0.086}, "r2SCAN": {"vacuum_step_hafnia_less_silica_eV": -1.651, "slab_gap_eV": 2.288, "highest_filled_state_shares": {"O": 0.95, "Si": 0.0, "Hf": 0.04, "Mo": 0.0, "Ge": 0.0}, "lowest_empty_state_shares": {"O": 0.35, "Si": 0.0, "Hf": 0.04, "Mo": 0.61, "Ge": 0.0}, "threshold_shift_V": 0.683, "largest_force_left_eV_per_angstrom": 0.559, "dopants": {"Ge": {"effective_coordination_number": 3.97, "oxygen_bond_angstrom": 1.747, "share_of_its_oxygens_on_Si": 0.14, "share_of_its_oxygens_on_Hf": 0.43}, "Mo": {"effective_coordination_number": 4.16, "oxygen_bond_angstrom": 1.796, "share_of_its_oxygens_on_Si": 0.15, "share_of_its_oxygens_on_Hf": 0.52}}, "Si_O_Si_bridges": 45, "oxygens_on_one_Si": 6, "O_O_bonds": 0}, "structure_from_the_learned_potentials": {"cell_angstrom": [10.5, 10.5, 30.0], "elements": "O O O Si O O Si O O Si Si Si O O Si Si O Si O Si O Si Si Si O O Si O Si O O O Si Si O O Si O O Si O O Si O O O O O O O O O O Si O Si Si O O Si O O O O O O O O Si O O O O Hf Hf O O O O O O O O Hf Hf O O Hf O O O Hf O O O O Hf Hf O O O O Hf O Hf O O O Hf O Hf Hf O O O O O Hf Hf Hf O O O Hf Hf O O Hf O Hf O O O Hf O Hf O O O O Hf O Hf O O O O O O O O O O O O O O O O O Mo Mo Mo O Ge O O O Mo O Mo O Ge Mo", "tags": "011011110011110001000010000011011101011110111101000011001110011110001010212112212221211212111111112222111222212212111221122122111222221121122211111111111111111111111111111111", "positions_angstrom": [[9.99, 1.163, 5.206], [6.407, 0.971, 10.674], [3.92, 7.87, 13.261], [6.334, 0.602, 6.996], [10.202, 8.274, 9.199], [7.205, 5.388, 12.202], [7.917, 3.975, 11.88], [0.387, 9.953, 14.863], [8.33, 4.993, 7.699], [7.31, 4.896, 8.963], [10.352, 1.751, 9.124], [3.542, 7.9, 9.098], [8.26, 9.627, 10.41], [0.603, 2.971, 9.904], [10.016, 8.405, 7.587], [2.273, 7.023, 6.816], [2.165, 5.665, 5.918], [7.246, 6.68, 11.229], [5.89, 4.426, 8.282], [10.462, 2.546, 5.995], [2.137, 4.033, 7.988], [7.879, 7.685, 5.773], [3.78, 4.073, 11.603], [8.198, 4.75, 6.082], [9.816, 9.944, 7.086], [5.176, 10.099, 6.444], [4.969, 8.501, 6.666], [7.59, 0.715, 5.978], [5.826, 1.984, 11.778], [6.943, 6.297, 9.675], [8.616, 7.689, 7.21], [5.06, 3.232, 11.066], [9.357, 4.208, 14.464], [9.466, 8.582, 10.609], [2.608, 6.528, 8.341], [7.968, 3.996, 10.214], [9.007, 10.452, 5.761], [0.27, 4.956, 14.74], [2.824, 4.349, 10.348], [7.626, 0.442, 9.773], [2.528, 0.54, 11.569], [3.49, 7.952, 6.222], [4.485, 7.052, 11.979], [8.74, 7.272, 11.225], [8.814, 1.524, 9.537], [2.948, 3.089, 12.583], [8.546, 9.016, 5.009], [9.166, 2.843, 15.364], [6.987, 0.029, 8.361], [0.841, 7.789, 6.866], [8.214, 6.169, 5.239], [1.482, 3.083, 5.635], [3.731, 7.382, 10.596], [3.124, 1.477, 12.812], [6.249, 7.796, 5.928], [5.566, 3.624, 6.884], [2.129, 3.266, 9.386], [6.018, 7.564, 11.781], [0.701, 0.409, 9.529], [2.477, 4.132, 6.403], [10.492, 2.224, 7.578], [7.105, 2.702, 12.466], [2.868, 1.774, 9.311], [2.852, 9.428, 9.309], [4.247, 5.471, 12.261], [5.664, 2.043, 7.196], [4.088, 3.887, 6.255], [4.992, 8.235, 8.255], [2.287, 0.352, 9.95], [6.736, 4.058, 5.835], [9.24, 3.972, 12.858], [9.41, 3.754, 5.652], [3.553, 0.369, 22.977], [8.961, 0.312, 20.842], [2.14, 5.625, 23.462], [2.37, 5.677, 21.209], [10.167, 9.145, 21.25], [8.761, 2.127, 24.941], [8.763, 9.123, 24.943], [0.07, 3.782, 19.45], [1.025, 0.376, 23.176], [6.276, 3.877, 23.177], [0.704, 9.126, 24.988], [6.51, 5.832, 19.619], [10.057, 0.375, 24.569], [2.191, 6.83, 15.953], [2.489, 8.99, 21.17], [2.142, 9.125, 23.462], [2.58, 3.976, 19.053], [8.762, 5.627, 24.944], [2.18, 0.506, 19.514], [9.105, 3.718, 20.873], [7.668, 2.077, 21.253], [8.932, 2.037, 18.714], [5.062, 9.107, 21.412], [2.303, 4.068, 16.401], [3.695, 7.228, 20.859], [6.644, 2.199, 19.35], [8.805, 7.37, 22.984], [3.511, 9.123, 24.935], [8.805, 0.371, 22.986], [0.703, 2.126, 24.99], [1.057, 9.14, 19.622], [4.933, 10.211, 19.22], [0.988, 5.562, 19.504], [6.277, 0.378, 23.176], [3.552, 3.873, 22.979], [1.024, 3.875, 23.174], [4.805, 7.375, 24.564], [7.588, 5.834, 21.338], [7.393, 9.126, 23.469], [2.14, 2.126, 23.461], [7.597, 9.138, 21.386], [5.951, 2.126, 24.99], [5.021, 1.974, 20.724], [7.305, 0.122, 19.489], [10.195, 0.01, 19.196], [4.804, 0.374, 24.562], [10.057, 3.875, 24.568], [0.649, 1.852, 19.13], [4.97, 3.447, 18.81], [1.026, 7.375, 23.176], [6.278, 7.377, 23.178], [3.766, 3.695, 20.692], [4.805, 3.875, 24.563], [5.952, 5.625, 24.991], [6.536, 5.61, 17.554], [1.758, 0.416, 15.926], [7.568, 7.66, 19.461], [7.392, 2.127, 23.468], [3.51, 2.124, 24.932], [3.512, 5.627, 24.933], [0.705, 5.624, 24.988], [10.057, 7.375, 24.568], [2.538, 2.178, 21.353], [9.078, 7.399, 20.913], [3.554, 7.371, 22.977], [4.885, 5.46, 20.782], [4.899, 3.729, 16.164], [8.802, 3.874, 22.986], [7.392, 5.626, 23.47], [5.951, 9.128, 24.99], [3.662, 0.444, 20.855], [6.982, 2.128, 17.234], [5.63, 6.705, 14.97], [4.435, 7.976, 16.855], [8.887, 8.044, 14.012], [2.56, 7.212, 19.002], [10.075, 5.572, 21.042], [8.552, 0.18, 13.344], [3.299, 1.613, 17.074], [5.182, 7.555, 19.443], [8.638, 0.156, 16.453], [7.81, 7.714, 16.433], [0.32, 5.641, 17.59], [2.408, 1.23, 14.226], [0.469, 1.595, 17.083], [10.205, 1.92, 21.035], [3.182, 9.522, 15.287], [5.843, 9.484, 14.754], [6.176, 9.115, 19.98], [9.702, 9.457, 13.548], [3.727, 3.313, 17.296], [0.017, 7.421, 19.445], [2.749, 7.841, 17.3], [7.506, 4.021, 19.574], [8.152, 5.164, 15.046], [4.765, 1.242, 12.762], [8.709, 1.772, 16.858], [1.747, 9.272, 17.508], [7.044, 6.3, 15.986], [10.438, 9.102, 11.814], [1.182, 5.4, 16.149], [4.548, 8.456, 14.944]]}, "structure_after_r2SCAN": {"cell_angstrom": [10.5, 10.5, 30.0], "elements": "O O O Si O O Si O O Si Si Si O O Si Si O Si O Si O Si Si Si O O Si O Si O O O Si Si O O Si O O Si O O Si O O O O O O O O O O Si O Si Si O O Si O O O O O O O O Si O O O O Hf Hf O O O O O O O O Hf Hf O O Hf O O O Hf O O O O Hf Hf O O O O Hf O Hf O O O Hf O Hf Hf O O O O O Hf Hf Hf O O O Hf Hf O O Hf O Hf O O O Hf O Hf O O O O Hf O Hf O O O O O O O O O O O O O O O O O Mo Mo Mo O Ge O O O Mo O Mo O Ge Mo", "tags": "011011110011110001000010000011011101011110111101000011001110011110001010212112212221211212111111112222111222212212111221122122111222221121122211111111111111111111111111111111", "positions_angstrom": [[9.99, 1.163, 5.206], [6.481, 0.897, 10.696], [4.105, 7.894, 13.172], [6.334, 0.602, 6.996], [10.27, 8.238, 9.168], [7.374, 5.323, 12.202], [8.023, 3.892, 11.801], [0.752, 9.615, 14.658], [8.33, 4.993, 7.699], [7.31, 4.896, 8.963], [10.386, 1.733, 9.116], [3.555, 7.878, 9.078], [8.316, 9.554, 10.376], [0.654, 2.937, 9.909], [10.016, 8.405, 7.587], [2.273, 7.023, 6.816], [2.165, 5.665, 5.918], [7.365, 6.617, 11.232], [5.89, 4.426, 8.282], [10.462, 2.546, 5.995], [2.137, 4.033, 7.988], [7.879, 7.685, 5.773], [3.884, 4.047, 11.561], [8.198, 4.75, 6.082], [9.816, 9.944, 7.086], [5.176, 10.099, 6.444], [4.969, 8.501, 6.666], [7.59, 0.715, 5.978], [5.908, 1.94, 11.767], [6.973, 6.278, 9.694], [8.616, 7.689, 7.21], [5.15, 3.183, 11.031], [9.779, 4.019, 14.177], [9.534, 8.523, 10.565], [2.608, 6.528, 8.341], [7.977, 3.94, 10.148], [9.007, 10.452, 5.761], [0.829, 4.495, 14.279], [2.905, 4.305, 10.323], [7.677, 0.388, 9.763], [2.598, 0.53, 11.49], [3.49, 7.952, 6.222], [4.619, 7.024, 11.906], [8.86, 7.19, 11.174], [8.862, 1.474, 9.555], [3.063, 3.069, 12.554], [8.546, 9.016, 5.009], [9.509, 2.715, 15.136], [6.987, 0.029, 8.361], [0.841, 7.789, 6.866], [8.214, 6.169, 5.239], [1.482, 3.083, 5.635], [3.823, 7.362, 10.56], [3.202, 1.448, 12.723], [6.249, 7.796, 5.928], [5.566, 3.624, 6.884], [2.17, 3.243, 9.368], [6.156, 7.529, 11.762], [0.742, 0.388, 9.481], [2.477, 4.132, 6.403], [10.492, 2.224, 7.578], [7.186, 2.664, 12.447], [2.905, 1.756, 9.244], [2.864, 9.395, 9.276], [4.369, 5.449, 12.208], [5.664, 2.043, 7.196], [4.088, 3.887, 6.255], [4.992, 8.235, 8.255], [2.328, 0.333, 9.884], [6.736, 4.058, 5.835], [9.446, 3.794, 12.605], [9.41, 3.754, 5.652], [3.845, -0.007, 22.457], [9.295, 0.041, 20.311], [2.433, 5.25, 22.942], [2.679, 5.294, 20.702], [10.428, 8.793, 20.725], [9.054, 1.751, 24.421], [9.056, 8.747, 24.423], [0.242, 3.475, 18.93], [1.318, 0.0, 22.656], [6.569, 3.502, 22.657], [0.996, 8.751, 24.468], [6.784, 5.451, 19.062], [10.35, -0.0, 24.049], [2.342, 6.744, 15.433], [2.785, 8.598, 20.686], [2.434, 8.75, 22.942], [2.733, 3.383, 18.691], [9.055, 5.252, 24.424], [2.653, 0.083, 19.004], [9.33, 3.409, 20.359], [7.932, 1.72, 20.776], [9.112, 1.632, 18.487], [5.366, 8.737, 20.906], [3.138, 4.24, 15.961], [4.02, 6.861, 20.344], [6.976, 1.821, 18.827], [9.097, 6.994, 22.464], [3.804, 8.748, 24.415], [9.098, -0.005, 22.466], [0.995, 1.751, 24.47], [1.36, 8.818, 19.184], [5.286, 9.833, 18.715], [1.282, 5.186, 19.033], [6.57, 0.002, 22.656], [3.844, 3.497, 22.459], [1.316, 3.5, 22.654], [5.097, 7.0, 24.044], [7.892, 5.421, 20.802], [7.685, 8.751, 22.949], [2.432, 1.751, 22.941], [7.894, 8.782, 20.872], [6.243, 1.75, 24.47], [5.277, 1.671, 20.13], [7.655, -0.294, 18.964], [10.7, -0.148, 18.849], [5.097, -0.001, 24.042], [10.35, 3.499, 24.048], [1.267, 1.694, 19.005], [5.316, 3.302, 18.23], [1.319, 6.999, 22.656], [6.57, 7.002, 22.658], [4.032, 3.352, 20.205], [5.097, 3.5, 24.043], [6.244, 5.25, 24.471], [6.938, 5.403, 16.979], [2.0, 0.205, 15.762], [7.876, 7.266, 18.967], [7.684, 1.751, 22.948], [3.802, 1.748, 24.412], [3.804, 5.251, 24.413], [0.997, 5.249, 24.468], [10.349, 6.999, 24.048], [2.761, 1.791, 20.813], [9.383, 7.032, 20.393], [3.846, 6.996, 22.457], [5.178, 5.088, 20.272], [5.399, 2.922, 15.461], [9.094, 3.498, 22.466], [7.684, 5.251, 22.95], [6.244, 8.752, 24.47], [4.07, 0.025, 20.333], [7.363, 1.787, 16.807], [6.199, 6.832, 14.64], [4.702, 7.735, 16.465], [8.885, 8.098, 13.864], [2.894, 6.778, 18.495], [10.389, 5.233, 20.576], [8.981, 0.284, 13.248], [3.556, 1.432, 16.738], [5.489, 7.182, 18.947], [9.15, -0.04, 16.036], [8.284, 7.67, 16.39], [0.762, 5.179, 17.082], [2.439, 1.163, 14.097], [0.775, 1.456, 16.904], [10.531, 1.677, 20.675], [3.666, 9.637, 15.138], [6.29, 9.51, 14.545], [6.534, 8.73, 19.476], [9.91, 9.4, 13.456], [4.271, 3.023, 16.686], [0.341, 7.061, 18.939], [3.01, 7.533, 16.855], [7.761, 3.67, 19.031], [8.839, 5.208, 14.788], [4.832, 1.19, 12.724], [9.16, 1.541, 16.574], [2.009, 8.943, 17.12], [7.611, 6.345, 15.606], [10.564, 9.019, 11.721], [1.66, 5.148, 15.647], [4.96, 8.518, 14.72]]}, "run_times": ["melt and quench of 2 cells with the learned potential PET-MAD, 64 runs (174 atoms): 3,781 to 7,024 s each on 4 vCPUs (AMD EPYC, Intel Xeon).", "r²SCAN relaxation, 128 runs (174 atoms): 132 to 1,080 s each on 16 vCPUs (AMD EPYC, Intel Xeon).", "HSE06 single point, 3 runs (174 atoms): 662 to 1,084 s each on 16 vCPUs (AMD EPYC, Intel Xeon)."]}